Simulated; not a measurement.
{"formula": "Li3P", "space_group": "P6_3/mmc", "property": "Seebeck coefficient against doping and temperature", "of": {"carriers": "holes"}, "method": {"name": "Boltzmann equation at a constant relaxation time, on r²SCAN's bands with spin–orbit coupling", "program": "The DFT code and BoltzTraP2 26.3.1", "known_error": "In our only tests with gaps over 1 eV in r²SCAN, on three oxides and TiCoSb, whose gaps reach 2.2 eV, it fell short of all 14 measured coefficients, typically by a third."}, "notes": ["BoltzTraP2 interpolated the bands from 102 k-points that symmetry leaves distinct, and misses further points near the edges by about 3 meV.", "Each mass is that of one parabolic band with as many holes and the same conductivity or Seebeck coefficient. Those are of the holes alone, and count the undoped crystal's own among them.", "The values without an axis are for grains of all orientations side by side.", "While one sign of carrier conducts, the coefficient depends on how the relaxation time changes with energy, and not on its length. The second set of values has scattering in proportion to the density of states, which in doped crystals missed measurements by more, nearly always falling short, and sometimes had the wrong sign.", "Doping only moves the Fermi level in the static crystal's bands, which is crude at 10²¹ per cm³. Phonon drag and polarons are left out, and whether the crystal can be so doped or so heated isn't calculated."], "caution": "Some of these results are doubtful; see the notes after them.", "structure": {"cell": {"a": 4.229, "c": 7.557}, "sites": [["Li", "2b", 0, 0, 0.25], ["Li", "4f", "1/3", "2/3", 0.5843], ["P", "2c", "1/3", "2/3", 0.25]], "relaxed_in": "r²SCAN", "starting_structure": "a measured one from the Crystallography Open Database"}, "values": {"net_doping_per_cm3": [1e+18, 1e+19, 1e+20, 1e+21], "seebeck_coefficient_microvolt_per_K": {"300 K": [576, 379, 194, 52], "600 K": [665, 467, 271, 99], "900 K": [658, 516, 320, 138]}, "seebeck_coefficient_with_scattering_by_density_of_states_microvolt_per_K": {"300 K": [498, 307, 150, 31], "600 K": [612, 415, 226, 65], "900 K": [384, 462, 271, 94]}, "seebeck_coefficient_by_axis_microvolt_per_K": {"a": {"300 K": [577, 381, 196, 54], "600 K": [667, 469, 274, 102], "900 K": [679, 519, 323, 141]}, "c": {"300 K": [567, 370, 184, 39], "600 K": [650, 452, 257, 79], "900 K": [531, 495, 300, 118]}}, "conductivity_over_relaxation_time_1e18_per_ohm_m_s": {"300 K": [0.024, 0.25, 2.6, 29], "600 K": [0.027, 0.27, 2.7, 28], "900 K": [0.029, 0.27, 2.8, 28]}, "conductivity_over_relaxation_time_by_axis_1e18_per_ohm_m_s": {"a": {"300 K": [0.031, 0.31, 3.2, 38], "600 K": [0.034, 0.34, 3.5, 37], "900 K": [0.037, 0.36, 3.6, 37]}, "c": {"300 K": [0.012, 0.12, 1.2, 11], "600 K": [0.012, 0.12, 1.2, 11], "900 K": [0.012, 0.11, 1.1, 9.7]}}, "undoped_seebeck_coefficient_microvolt_per_K": {"600 K": -508, "900 K": -330}, "undoped_seebeck_coefficient_with_scattering_by_density_of_states_microvolt_per_K": {"600 K": -889, "900 K": -611}, "undoped_seebeck_coefficient_by_axis_microvolt_per_K": {"a": {"600 K": -331, "900 K": -192}, "c": {"600 K": -823, "900 K": -585}}, "undoped_conductivity_over_relaxation_time_1e18_per_ohm_m_s": {"600 K": 0.00019, "900 K": 0.012}, "undoped_conductivity_over_relaxation_time_by_axis_1e18_per_ohm_m_s": {"a": {"600 K": 0.00019, "900 K": 0.012}, "c": {"600 K": 0.00021, "900 K": 0.013}}, "undoped_carriers_of_each_sign_per_cm3": {"600 K": 1700000000000000.0, "900 K": 1.1e+17}, "fermi_level_below_the_valence_band_top_eV": {"300 K": [-0.1, -0.04, 0.04, 0.21], "600 K": [-0.26, -0.14, -0.01, 0.2], "900 K": [-0.43, -0.26, -0.07, 0.18]}, "conductivity_mass_in_electron_masses": {"300 K": [1.2, 1.1, 1.1, 0.98], "600 K": [1.1, 1.1, 1.0, 0.99], "900 K": [1.0, 1.0, 1.0, 1.0]}, "seebeck_mass_in_electron_masses": {"300 K": [1.9, 1.9, 2.0, 1.7], "600 K": [1.9, 1.9, 1.9, 1.8], "900 K": [1.8, 1.8, 1.8, 1.8]}, "highest_power_factor_over_relaxation_time_1e10_W_per_m_K2_s": {"300 K": 11, "600 K": 29, "900 K": 53}, "doping_at_that_power_factor_per_cm3": {"300 K": 3e+20, "600 K": 5e+20, "900 K": 1e+21}, "seebeck_coefficient_at_that_power_factor_microvolt_per_K": {"300 K": 127, "600 K": 138, "900 K": 138}, "gap_of_these_bands_eV": 1.08}, "ground_state": {"method": "r²SCAN", "program": "dft", "energy_above_hull_meV_per_atom": 0, "magnetic_order": "none"}, "notes_on_the_results": {"notes": ["The undoped crystal's own electrons and holes change the coefficient by 10 μV/K or more up to 10¹⁸ per cm³ at 900 K, and the second set's often at heavier doping and lower temperature too. Those values hang on the gap, and on giving electrons and holes the same relaxation time. r²SCAN usually makes a gap too narrow. HSE06 gives these bands a gap of 1.28 eV.", "The bands have a gap of 1.08 eV, against a gap of 1.10 eV without spin–orbit coupling.", "Within 0.3 eV of their top, the valence bands have maxima at Γ (one valley), at Γ (one valley, 0.03 eV lower) and at A (one valley, shared by 2 bands, 0.24 eV lower). Valleys with a barrier of under 15 meV between them count as one.", "The undoped values hang on the gap, and the coefficient above all on the assumption that electrons and holes have the same relaxation time. At 600 K they hold only for a perfect crystal, since a real one's defects can outnumber so few carriers. At 600 K the coefficient can be tens of μV/K off, since the sums count no state over 18 kT from the Fermi level. At 300 K the gap is too wide for the sums to give them.", "The highest power factor is sought among the dopings of 10¹⁷ to 10²¹ per cm³ that give the coefficient the carriers' own sign, and leave the Fermi level within 0.5 eV of the gap. At 900 K it is still rising at one of those limits.", "The remaining notes are on the crystal's structure and ground state.", "Learned potentials relaxed some other structures of this formula and put them higher, and DFT didn't calculate them, so one may still be lower.", "At its size, the gap in r²SCAN is typically 20 to 40% too narrow, by our tests, and can be under half the real one."]}, "run_times": {"this_property": ["r²SCAN+SOC single point with band energies, 2 runs (8 atoms, 108 k-points): 8 s (bands at 36 k-points) and 9 s (bands at 80 k-points) on 16 vCPUs (Intel Xeon).", "r²SCAN+SOC single point with band energies (8 atoms, 108 k-points, bands at 26 k-points): 12 s on 4 vCPUs (Intel Xeon).", "BoltzTraP2, band interpolation and Boltzmann transport (8 atoms, 6 bands, 102 irreducible k-points): 4 s on 4 vCPUs (AMD EPYC).", "BoltzTraP2, band interpolation and search for valleys (8 atoms, 6 bands, 102 irreducible k-points): 3 s on 4 vCPUs (AMD EPYC).", "Together these used 5.8 vCPU-minutes."]}}